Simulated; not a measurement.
{"formula": "La4Co2Sn5", "space_group": "C2/m", "property": "surface energy and work function", "of": {"face": "(0 0 1)", "termination": "Sn, with 2 La at 1.46 Å beneath it as cut"}, "method": {"name": "r²SCAN on a slab", "program": "dft", "known_error": "In our r²SCAN tests on four faces of Fe and Ni, work functions were 0.25 to 1.0 eV too low, and Fe's mean surface energy matched measurement; other magnets' are untested."}, "notes": ["The slab was started in the crystal's magnetic order, and no other was tried at the face.", "The surface stress is rough: in our test on one face of a metal, it went from 0.8 to 1.9 N/m with the mesh and the thickness.", "The moments are sizes, for each element's outermost atoms, however deep those lie. Each is within a sphere whose radius is about 0.4 of its atom's shortest bond, so a change in that bond at the face changes the value by that alone.", "The cut breaks 17.6 La–Sn (3.45 to 3.47 Å) and 2.9 Sn–Sn (3.03 Å) bonds per nm², for the two new faces together.", "The slab is bare and stoichiometric. A learned potential (PET-OMat) chose its cut and starting positions, from which r²SCAN relaxed it. A reconstruction may have been missed, and no other thickness was tried.", "The values leave out spin–orbit coupling.", "The remaining notes are on the crystal's structure and ground state.", "r²SCAN puts the magnetic metals Cr, Fe and Co too low in energy beside many of their compounds, so one that has been made can seem unstable, most of all where that element is among its competing phases.", "r²SCAN can give a metal moments that are too large, or that the real one lacks, and can choose the wrong order."], "structure": {"cell": {"a": 14.589, "b": 4.675, "c": 11.191, "beta": 129.34}, "sites": [["La", "4i", 0.0647, 0, 0.725], ["La", "4i", 0.3338, 0, 0.7193], ["Co", "4i", 0.2272, 0, 0.1432], ["Sn", "2a", 0, 0, 0], ["Sn", "4i", 0.3484, 0, 0.0237], ["Sn", "4i", 0.3752, 0, 0.4464]], "relaxed_in": "r²SCAN", "starting_structure": "a calculated one from the Materials Project", "slab": {"atoms": 22, "thickness_A": 17.3, "surface_cell": {"a": 4.67, "b": 7.66, "gamma": 107.8}}}, "values": {"surface_energy_J_per_m2": 1.08, "work_function_eV": 4.2, "tensile_surface_stress_averaged_over_directions_N_per_m": 0.3, "outer_atoms_move_out_from_slab_middle_A": {"Sn": -0.13}, "moment_within_spheres_of_topmost_atoms_μB": {"Co": 1.67}, "their_moment_within_spheres_in_the_crystal_μB": {"Co": 1.67}}, "ground_state": {"method": "r²SCAN", "program": "dft", "energy_above_hull_meV_per_atom": 52, "magnetic_order": "antiferromagnetic"}, "run_times": {"this_property": ["The learned potential PET-OMat, first guess at the structure, which DFT may not use (22 atoms): 9 s on 4 vCPUs (AMD EPYC).", "The learned potential PET-OMat, screening and relaxations of candidate slabs, 3 runs (at most 96 atoms): from 46 s (1 face) to 7.8 min (14 faces) on 16 vCPUs (AMD EPYC), summing to 10 min.", "r²SCAN relaxation in a fixed cell, 3 runs (spin-polarised, cell with vacuum): from 4.9 min (44 atoms, 24 k-points, 5 steps) to 7.2 min (22 atoms, 64 k-points, 6 steps) on 16 vCPUs, summing to 17 min.", "r²SCAN relaxation in a fixed cell (88 atoms, 12 k-points, spin-polarised, cell with vacuum, 6 steps): 14 min on 32 vCPUs (AMD EPYC).", "r²SCAN single point, 5 runs (spin-polarised): from 1.9 min (22 atoms, 432 k-points) to 7.7 min (44 atoms, 216 k-points) on 16 vCPUs, summing to 24 min.", "r²SCAN single point, 2 runs (spin-polarised): 12 s (22 atoms, 432 k-points) and 18 s (44 atoms, 48 k-points, cell with vacuum) on one H100 GPU.", "r²SCAN single point (88 atoms, 24 k-points, spin-polarised, cell with vacuum): 7.6 min on 32 vCPUs (AMD EPYC).", "Together these used 25 vCPU-hours and 29 s of an H100.", "These runs were for 4 cuts of its faces together."]}}